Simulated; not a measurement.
{"formula": "CaMnP2O7", "space_group": "P2_1/c", "property": "orbital make-up of the electronic states", "method": {"name": "r²SCAN+U (U = 1.7 eV on Mn), with Löwdin's projections of the states", "program": "our DFT code", "known_error": "In our tests on eleven compounds of Cr to Ni, VASP's U, which acts on other orbitals than our DFT code's, gave the d states 1 to 9 points more of the valence edge, in one made the lowest empty state another band's, and moved the d states' centre up by up to 0.4 eV and the anion's p down by up to 0.6 in the five where those were compared, while another choice of orbitals often changes a share by 10 to 60% of itself."}, "notes": ["Our DFT code projects the states on free atoms' orbitals, made orthogonal by Löwdin's method, and our own script averages over energy, so counts and shares are approximate.", "A shell's centre is the mean energy of the middle 80% of its filled states, over all its element's atoms, and its marks are the means around their 10% and 90% points. Its count includes its share of the bonds, so a formally empty shell has one too.", "Energies are from the valence-band top, and states are counted down to −12 eV. A shell may have gaps between its marks, so its centre is a mean and needn't be a level. Weight in a distant band can pull a mark far out, and the centre too.", "The U lowers the filled states of the shell that it acts on and raises the empty ones, so these figures depend on its size.", "The shares of the highest filled and the lowest empty state are means over any states that are degenerate with them. Those within 0.3 eV can differ, since a flatter band nearby can outweigh that state.", "The empty d shell of Ca is projected on for the shares, and not for the counts.", "The d shell of Ca is wide enough to take in part of the neighbours' states, so its weight in the filled states can be too high.", "The remaining notes are on the crystal's structure and ground state.", "In our tests on oxides of divalent Mn or Ni, the gap in r²SCAN with a U was mostly too narrow, by up to 1.8 eV.", "r²SCAN+U can choose the wrong magnetic order, or give one to a crystal that really has none."], "caution": "Some of these results are doubtful; see the notes after them.", "values": {"filled_shells": {"Mn 3d": {"electrons_per_atom": 5.2, "centre_eV": -1.86, "lower_mark_eV": -4.7, "upper_mark_eV": -0.2}, "P 3p": {"electrons_per_atom": 1.1, "centre_eV": -6.36, "lower_mark_eV": -10.4, "upper_mark_eV": -3.5}, "O 2p": {"electrons_per_atom": 5.1, "centre_eV": -3.92, "lower_mark_eV": -7.4, "upper_mark_eV": -1.6}}, "shares_within_0.3_eV_of_the_valence_band_top_percent": {"Mn 3d": 57, "O 2p": 37, "P 3p": 1, "the rest": 4}, "shares_within_0.3_eV_of_the_conduction_band_bottom_percent": {"Mn 3d": 5, "Ca 3d": 4, "O 2p": 3, "P 3p": 1, "the rest": 88}, "shares_of_the_highest_filled_state_percent": {"Mn 3d": 54, "O 2p": 41, "P 3p": 1, "the rest": 4}, "shares_of_the_lowest_empty_state_percent": {"Ca 3d": 3, "Mn 3d": 2, "P 3p": 1, "O 2p": 1, "the rest": 92}}, "structure": {"cell": {"a": 7.376, "b": 8.848, "c": 9.165, "beta": 116.4}, "sites": [["Ca", "4e", 0.2397, 0.0552, 0.3835], ["Mn", "4e", 0.2615, 0.0608, 0.8776], ["P", "4e", 0.0326, 0.7503, 0.9693], ["P", "4e", 0.4616, 0.7378, 0.2718], ["O", "4e", 0.0125, 0.1078, 0.6349], ["O", "4e", 0.0487, 0.6083, 0.3818], ["O", "4e", 0.11, 0.2328, 0.9531], ["O", "4e", 0.25, 0.7108, 0.1148], ["O", "4e", 0.3853, 0.2443, 0.2967], ["O", "4e", 0.4567, 0.6178, 0.8596], ["O", "4e", 0.4839, 0.5974, 0.3758]], "relaxed_in": "r²SCAN+U (U = 1.7 eV on Mn)", "starting_structure": "a calculated one from the Materials Project"}, "ground_state": {"method": "r²SCAN+U", "program": "our DFT code", "energy_above_hull_meV_per_atom": 18, "magnetic_order": "antiferromagnetic"}, "notes_on_the_results": {"notes": ["What a shell has below the lowest energy that is counted, as in the 2s bands of N, O and F, is left out, so its count can be short. That limit may run through a band here, so the marks and centres of P 3p may depend on it.", "The rest of the states lies in shells that aren't named, such as most elements' outer s, or in no orbital, as between the atoms. At the conduction-band bottom it is so large that the named shells are a poor description. Most metals' empty p shells aren't projected on, so their neighbours' counts and shares take in part of that weight.", "The remaining notes are on the crystal's structure and ground state.", "The crystal lies 18 meV per atom above another structure of this formula, a measured one (COD 4030862) in space group P-1."]}, "run_times": {"this_property": ["Our DFT code, r²SCAN+U single point with density of states, 2 runs (44 atoms, 36 k-points, 392-point k-mesh for the density of states, spin-polarised): 3.4 to 12 min each on 16 vCPUs.", "Of these, the runs added for the analysis of the shells (methods run: r²SCAN+U) used 54 vCPU-minutes.", "Of these, the runs added for the analysis of the band edges (methods run: r²SCAN+U) used 3.1 vCPU-hours.", "A calculation may also rest on runs that weren't added for it."]}}